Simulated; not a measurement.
{"formula": "ErZnAsO", "space_group": "P4/nmm", "property": "orbital make-up of the electronic states", "method": {"name": "r²SCAN, with Löwdin's projections of the states", "program": "our DFT code", "known_error": "In our tests on 61 crystals, our DFT code and VASP agreed within 0.05 eV on a centre and 1 point on a share nine times in ten, but another choice of orbitals often changes a share by 10 to 60% of itself, and typically moves a centre by 0.1 eV, or by 0.3 for an early metal's d and 0.7 for a metal's p."}, "notes": ["Our DFT code projects the states on free atoms' orbitals, made orthogonal by Löwdin's method, and our own script averages over energy, so counts and shares are approximate.", "A shell's centre is the mean energy of the middle 80% of its filled states, over all its element's atoms, and its marks are the means around their 10% and 90% points. Its count includes its share of the bonds, so a formally empty shell has one too.", "What a shell has below the lowest energy that is counted, as in the 2s bands of N, O and F, is left out, so its count can be short.", "In our tests against measurement (in arXiv:1505.05245 and arXiv:2007.11150), r²SCAN put the d states of Zn and Cd 1.6 to 3.2 eV too high.", "Energies are from the valence-band top, and states are counted down to −12 eV, or −17 for Zn 3d and As 4s. A shell may have gaps between its marks, so its centre is a mean and needn't be a level. Weight in a distant band can pull a mark far out, and the centre too.", "The shares of the highest filled and the lowest empty state are means over any states that are degenerate with them. Those within 0.3 eV can differ, since a flatter band nearby can outweigh that state.", "The d shell of Er is wide enough to take in part of the neighbours' states, so its weight in the filled states can be too high.", "The remaining notes are on the crystal's structure and ground state.", "Er is calculated as trivalent, with its 4f electrons held in the core, so their moment and levels are left out. Its PAW file is pslibrary's, regenerated with an added f projector that was set by agreement with VASP.", "The gap in r²SCAN is typically 20 to 30% too narrow, by our tests."], "caution": "Some of these results are doubtful; see the notes after them.", "structure": {"origin_choice": 2, "cell": {"a": 3.901, "c": 8.821}, "sites": [["Er", "2c", 0.25, 0.25, 0.3799], ["Zn", "2a", 0.75, 0.25, 0], ["As", "2c", 0.25, 0.25, 0.817], ["O", "2b", 0.75, 0.25, 0.5]], "relaxed_in": "r²SCAN", "starting_structure": "a calculated one from the Materials Project"}, "values": {"filled_shells": {"Er 5d": {"electrons_per_atom": 1.4, "centre_eV": -4.78, "lower_mark_eV": -7.8, "upper_mark_eV": -2.1}, "Zn 3d": {"electrons_per_atom": 10.0, "centre_eV": -7.61, "lower_mark_eV": -8.0, "upper_mark_eV": -7.2}, "As 4s": {"electrons_per_atom": 1.7, "centre_eV": -10.93, "lower_mark_eV": -12.2, "upper_mark_eV": -5.5}, "As 4p": {"electrons_per_atom": 4.5, "centre_eV": -2.82, "lower_mark_eV": -6.1, "upper_mark_eV": -0.8}, "O 2p": {"electrons_per_atom": 4.9, "centre_eV": -4.58, "lower_mark_eV": -5.8, "upper_mark_eV": -3.2}}, "shares_within_0.3_eV_of_the_valence_band_top_percent": {"As 4p": 84, "Er 5d": 7, "Zn 3d": 4, "O 2p": 3, "the rest": 3}, "shares_within_0.3_eV_of_the_conduction_band_bottom_percent": {"Er 5d": 40, "As 4p": 6, "O 2p": 3, "As 4s": 2, "Zn 3d": 1, "the rest": 48}, "shares_of_the_highest_filled_state_percent": {"As 4p": 84, "Er 5d": 6, "O 2p": 5, "Zn 3d": 4, "the rest": 1}, "shares_of_the_lowest_empty_state_percent": {"Er 5d": 28, "As 4s": 7, "O 2p": 3, "As 4p": 1, "Zn 3d": 1, "the rest": 60}}, "ground_state": {"method": "r²SCAN", "program": "our DFT code", "energy_above_hull_meV_per_atom": 0, "magnetic_order_without_4f_moments": "none"}, "notes_on_the_results": {"notes": ["The rest of the states lies in shells that aren't named, such as most elements' outer s, or in no orbital, as between the atoms. At the conduction-band bottom it is so large that the named shells are a poor description. Most metals' empty p shells aren't projected on, so their neighbours' counts and shares take in part of that weight."]}, "run_times": {"this_property": ["Our DFT code, r²SCAN single point with density of states (8 atoms, 147 k-points, 1,372-point k-mesh for the density of states): 8 s on 16 vCPUs (AMD EPYC)."]}}